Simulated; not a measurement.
{"title": "The residual resistivity of Ta (bcc) with P on sites of Ta, 6.0 for each 100 of all its sites", "composition, at.%": {"Ta": 94.0, "P": 6.0}, "the perfect crystal": "Ta (bcc), Im-3m (229)", "series": ["The residual resistivity of Ta (bcc) with P on sites of Ta", "The residual resistivity of Ta (bcc) with defects, about 6 for each 100 of all the crystal's sites", "The residual resistivity of metals with P on sites of the host, about 6 for each 100 of all the crystal's sites"], "method": "The Kubo–Greenwood formula, summed by our own script on the levels and velocities of plane-wave PAW DFT in VASP 6.6.1, in r²SCAN, PBEsol and LDA, all on structures that PBEsol relaxed at 400 eV on 2×2×2 k-points. Each method has one self-consistent run on each cell, on 8 other inequivalent k-points, at 400 eV, with a Gaussian smearing of 0.1 eV and the PBE PAW datasets P and Ta. The runs have no spin, and no moments were tried. A periodic cell conducts perfectly by itself, so each one's conductivity, as a mean over directions, was summed with an added scattering rate η of 0.1 to 0.5 eV (a Lorentzian's half width), and fitted to 1/(ρ + aη) + cη. The result is the cells' mean ρ, and the extrapolation is our own. The atoms are at rest, so it leaves out phonons, as well as grain boundaries, surfaces, spin–orbit coupling and localisation beyond the cell.", "structures found by": "Three supercells of different shapes each had 200 Ta sites. In each, 12 random Ta atoms were replaced by P. Each cell was shaken and relaxed on the learned potential PET-MAD, and PBEsol then relaxed its atoms and its cell. The disorder is frozen in, and wasn't annealed. We didn't calculate whether the crystal would hold so much, or would hold it in this form, so a real film may instead have other defects, clusters or a second phase.", "our tests": "We compared about 680 of our results with about 3 defects for each 100 sites, in PBEsol, with the dilute limit by another method and program, which they needn't match exactly. In hosts with ample carriers, about 530 defects with no spin gave a median of 0.99 times that limit, with four fifths between 0.78 and 1.22 times, and all between 0.3 and 2.5. Another 70 weak scatterers, whose limit is under 5 µΩ·cm, gave 0.8 to 2.3 times, and 34 that were run with spin 0.2 to 1.9. In semimetals and other hosts with few carriers, 46 gave 0.1 to 3.3 times. That leaves out the cases that we call unresolved and ten whose guests lay in another place, and no larger amount was compared. The functionals share these errors, so their spread is no bound on them.", "lab check": "This method narrowly passed its lab check on crystals. r²SCAN (or PBEsol, for three with moments) was off by a factor of 1.32 on average, where our limit for passing is 1.35, against the measured residual resistivities of 21 crystals with 2 to 26% of vacancies or solutes. It gave 0.6 to 1.3 times the measured value, but 3.5 times for one nitride whose perfect crystal is unstable. It put in the right order all ten pairs that differ only in amount, and whose measured values differ by over 20%. None had interstitials or exchanged atoms, and none was of NiAl, TiN, Ru, Mo, Rh or Ir.", "results": {"r²SCAN": {"the residual resistivity, in µΩ·cm": 44.6, "the same from each cell alone, µΩ·cm": [46.0, 44.5, 43.2], "the same from η of 0.2 to 0.6 eV, µΩ·cm": 45.3, "the same for the perfect crystal, which should give zero, µΩ·cm": 0.0, "states at the Fermi level, per eV and atom": 0.98, "the perfect crystal's states there": 1.2}, "PBEsol": {"the residual resistivity, in µΩ·cm": 43.0, "the same from each cell alone, µΩ·cm": [44.8, 43.1, 41.0], "the same from η of 0.2 to 0.6 eV, µΩ·cm": 43.7, "the same for the perfect crystal, which should give zero, µΩ·cm": 0.0, "states at the Fermi level, per eV and atom": 1.0, "the perfect crystal's states there": 1.3}, "LDA": {"the residual resistivity, in µΩ·cm": 42.4, "the same from each cell alone, µΩ·cm": [44.6, 42.6, 40.1], "the same from η of 0.2 to 0.6 eV, µΩ·cm": 43.1, "the same for the perfect crystal, which should give zero, µΩ·cm": 0.0, "states at the Fermi level, per eV and atom": 1.0, "the perfect crystal's states there": 1.3}}, "the methods' range, as % of their mean": 5, "the resistivity over the number of defects for each 100 of all the sites, µΩ·cm": {"r²SCAN": 7.4, "PBEsol": 7.2, "LDA": 7.1}, "each element's rough share of the states at the Fermi level within the atoms' spheres, in r²SCAN, %": {"Ta": 100, "P": 0}, "the relaxed cells, in PBEsol": {"density, g/cm³": 16.5, "the perfect crystal's density, g/cm³": 17.1, "swelling over the perfect crystal with as many sites, % by volume (unsure by 0.5 points or more)": -1.6, "the largest principal strain of any cell against the perfect crystal, at equal volumes, % (unsure by up to 2 points)": 1.6, "rms move of the atoms from their sites, Å": 0.19, "shortest and typical distance from an atom of the first element to the nearest of the second, Å": {"P–P": [3.21, 3.86], "P–Ta": [2.43, 2.58], "Ta–Ta": [2.64, 2.77]}}, "the first cell": {"vectors, Å": [[-3.278, -6.532, -12.987], [3.331, -12.995, 6.445], [-14.707, -1.559, 4.824]], "atoms, Å": [["P", -5.12, -17.64, -5.29], ["P", -11.3, -5.0, -4.67], ["P", -1.96, -15.0, -2.06], ["P", -0.09, -12.96, -0.06], ["P", -9.84, -10.0, -0.22], ["P", -9.85, -6.22, -0.2], ["P", -9.52, -13.12, 6.67], ["P", -1.92, -4.64, -1.83], ["P", 0.17, -10.06, 3.2], ["P", -5.12, -7.95, 4.83], ["P", -2.08, -4.48, 1.94], ["P", -11.11, -4.52, 5.07], ["Ta", -9.74, -19.5, -3.3], ["Ta", -8.15, -17.82, -5.01], ["Ta", -3.31, -9.55, 6.19], ["Ta", -6.44, -19.4, -3.36], ["Ta", -3.2, -16.29, -6.63], ["Ta", -1.65, -14.65, -8.33], ["Ta", -1.51, -17.93, -4.98], ["Ta", -14.71, -14.59, -5.02], ["Ta", -13.05, -12.99, -6.57], ["Ta", -14.66, -17.87, -1.76], ["Ta", -13.08, -16.26, -3.35], ["Ta", -11.42, -14.63, -4.92], ["Ta", -9.84, -12.96, -6.51], ["Ta", -8.19, -11.37, -8.11], ["Ta", -6.68, -9.59, -9.59], ["Ta", -4.96, -8.15, -11.34], ["Ta", -13.0, -19.51, -0.1], ["Ta", -11.39, -17.87, -1.71], ["Ta", -9.77, -16.24, -3.32], ["Ta", -8.17, -14.6, -4.98], ["Ta", -6.51, -13.03, -6.64], ["Ta", -4.91, -11.34, -8.17], ["Ta", -3.27, -9.75, -9.83], ["Ta", -8.11, -17.84, -1.76], ["Ta", -6.5, -16.25, -3.39], ["Ta", -4.9, -14.65, -5.09], ["Ta", -3.23, -12.99, -6.61], ["Ta", -1.63, -11.38, -8.26], ["Ta", -4.9, -17.86, -1.58], ["Ta", -3.42, -16.47, -3.53], ["Ta", -1.64, -14.72, -4.99], ["Ta", 0.03, -16.25, -3.31], ["Ta", -16.37, -9.77, -6.57], ["Ta", -14.68, -8.16, -8.11], ["Ta", -14.67, -11.28, -4.94], ["Ta", -12.97, -9.6, -6.38], ["Ta", -11.41, -8.06, -8.1], ["Ta", -14.72, -14.62, -1.75], ["Ta", -13.11, -13.0, -3.34], ["Ta", -11.42, -11.32, -4.85], ["Ta", -9.79, -9.69, -6.45], ["Ta", -8.22, -8.03, -8.04], ["Ta", -6.6, -6.45, -9.75], ["Ta", -13.06, -16.23, -0.06], ["Ta", -11.45, -14.63, -1.7], ["Ta", -9.79, -12.99, -3.31], ["Ta", -8.14, -11.36, -4.88], ["Ta", -6.52, -9.73, -6.46], ["Ta", -4.91, -8.06, -8.07], ["Ta", -3.29, -6.51, -9.73], ["Ta", -11.42, -17.85, 1.55], ["Ta", -9.72, -16.28, -0.05], ["Ta", -8.15, -14.62, -1.7], ["Ta", -6.47, -13.04, -3.36], ["Ta", -4.86, -11.38, -4.93], ["Ta", -3.25, -9.75, -6.54], ["Ta", -16.33, -9.66, -3.3], ["Ta", -6.55, -16.25, -0.03], ["Ta", -4.86, -14.69, -1.76], ["Ta", -3.24, -13.05, -3.34], ["Ta", -1.62, -11.45, -4.89], ["Ta", -3.22, -16.22, -0.06], ["Ta", -0.09, -13.19, -3.14], ["Ta", -0.06, -16.06, -0.17], ["Ta", -14.69, -8.04, -4.86], ["Ta", -13.02, -6.4, -6.44], ["Ta", -14.73, -11.35, -1.69], ["Ta", -13.07, -9.69, -3.24], ["Ta", -11.38, -8.02, -4.76], ["Ta", -9.83, -6.45, -6.44], ["Ta", -13.1, -13.02, -0.04], ["Ta", -11.49, -11.4, -1.7], ["Ta", -9.78, -9.73, -3.17], ["Ta", -8.14, -8.1, -4.78], ["Ta", -6.53, -6.44, -6.44], ["Ta", -4.96, -4.84, -8.16], ["Ta", -12.9, -16.13, 3.22], ["Ta", -11.39, -14.61, 1.55], ["Ta", -9.79, -12.97, -0.11], ["Ta", -8.09, -11.38, -1.69], ["Ta", -6.48, -9.74, -3.23], ["Ta", -4.87, -8.1, -4.85], ["Ta", -3.27, -6.44, -6.49], ["Ta", -9.71, -16.22, 3.1], ["Ta", -8.09, -14.54, 1.52], ["Ta", -6.47, -12.99, -0.11], ["Ta", -4.8, -11.4, -1.69], ["Ta", -3.23, -9.74, -3.28], ["Ta", -1.63, -8.11, -4.85], ["Ta", -6.48, -16.22, 3.15], ["Ta", -4.83, -14.6, 1.52], ["Ta", -3.09, -13.12, -0.19], ["Ta", -1.58, -11.35, -1.66], ["Ta", -14.65, -11.38, 1.56], ["Ta", -1.59, -14.54, 1.6], ["Ta", 1.68, -14.52, 1.51], ["Ta", -16.37, -6.38, -3.27], ["Ta", -14.72, -8.05, -1.62], ["Ta", -13.08, -6.42, -3.23], ["Ta", -13.07, -9.74, -0.04], ["Ta", -11.36, -8.09, -1.52], ["Ta", -9.74, -6.49, -3.1], ["Ta", -8.17, -4.86, -4.81], ["Ta", -13.04, -13.09, 3.24], ["Ta", -11.41, -11.34, 1.54], ["Ta", -8.18, -8.11, -1.45], ["Ta", -6.47, -6.47, -3.18], ["Ta", -4.89, -4.79, -4.88], ["Ta", -11.12, -14.5, 4.86], ["Ta", -9.73, -12.95, 3.05], ["Ta", -8.15, -11.28, 1.49], ["Ta", -6.41, -9.71, -0.04], ["Ta", -4.74, -8.07, -1.61], ["Ta", -3.2, -6.47, -3.21], ["Ta", -1.64, -4.82, -4.85], ["Ta", -9.7, -16.24, 6.46], ["Ta", -8.09, -14.59, 4.8], ["Ta", -6.5, -12.96, 3.15], ["Ta", -4.87, -11.36, 1.54], ["Ta", -3.18, -9.76, 0.01], ["Ta", -1.56, -8.22, -1.59], ["Ta", -4.86, -14.6, 4.8], ["Ta", -3.25, -12.94, 3.17], ["Ta", -1.59, -11.39, 1.58], ["Ta", 0.09, -9.85, -0.02], ["Ta", -1.63, -14.53, 4.82], ["Ta", 0.03, -12.94, 3.25], ["Ta", 1.6, -11.51, 1.54], ["Ta", -14.7, -4.77, -1.64], ["Ta", -14.68, -8.06, 1.65], ["Ta", -13.09, -6.47, -0.01], ["Ta", -11.45, -4.81, -1.69], ["Ta", -12.98, -9.79, 3.14], ["Ta", -11.22, -8.11, 1.45], ["Ta", -8.09, -4.85, -1.61], ["Ta", -6.54, -3.21, -3.24], ["Ta", -11.35, -11.46, 4.84], ["Ta", -9.73, -9.74, 3.19], ["Ta", -8.23, -8.06, 1.49], ["Ta", -6.39, -6.46, 0.01], ["Ta", -4.8, -4.83, -1.61], ["Ta", -3.32, -3.12, -3.32], ["Ta", -11.35, -14.66, 8.04], ["Ta", -8.17, -11.39, 4.81], ["Ta", -6.52, -9.69, 3.17], ["Ta", -4.8, -8.06, 1.57], ["Ta", -2.79, -6.27, 0.15], ["Ta", -8.04, -14.72, 8.13], ["Ta", -6.51, -12.98, 6.45], ["Ta", -4.94, -11.4, 4.79], ["Ta", -3.42, -9.68, 3.26], ["Ta", -1.45, -8.35, 1.73], ["Ta", 0.15, -6.6, -0.1], ["Ta", -3.24, -12.94, 6.44], ["Ta", -1.64, -11.29, 4.79], ["Ta", 0.0, -12.93, 6.5], ["Ta", 1.74, -11.43, 4.81], ["Ta", -14.71, -4.88, 1.66], ["Ta", -12.88, -6.5, 3.16], ["Ta", -11.41, -4.87, 1.53], ["Ta", -9.78, -3.26, -0.03], ["Ta", -13.05, -9.78, 6.46], ["Ta", -11.38, -8.26, 4.74], ["Ta", -9.82, -6.46, 3.31], ["Ta", -8.18, -4.9, 1.59], ["Ta", -6.51, -3.23, 0.01], ["Ta", -11.35, -11.42, 7.98], ["Ta", -9.76, -9.71, 6.44], ["Ta", -8.12, -8.09, 4.79], ["Ta", -6.54, -6.45, 3.19], ["Ta", -4.84, -4.84, 1.67], ["Ta", -3.31, -3.18, 0.0], ["Ta", -1.66, -1.7, -1.62], ["Ta", -9.73, -13.05, 9.65], ["Ta", -8.12, -11.37, 8.07], ["Ta", -6.54, -9.71, 6.39], ["Ta", -3.2, -6.53, 3.24], ["Ta", -0.41, -3.74, 0.14], ["Ta", -1.31, -8.07, 4.61], ["Ta", -0.2, -6.03, 2.65], ["Ta", -13.06, -3.46, 3.39], ["Ta", -12.78, -6.24, 6.08], ["Ta", -9.76, -3.25, 3.24], ["Ta", -8.16, -1.58, 1.61], ["Ta", -8.17, -4.79, 4.88], ["Ta", -6.55, -3.19, 3.26], ["Ta", -4.97, -1.57, 1.64], ["Ta", -0.01, -0.12, -0.01]]}, "run_times": ["relaxations with the learned potential PET-MAD, and not DFT, 4 runs (200 atoms): 74 to 106 s each on 4 vCPUs (AMD EPYC).", "PBEsol relaxation, in VASP, 9 runs (200 atoms): 259 to 5,735 s each on 32 vCPUs (AMD EPYC).", "r²SCAN single point with optical matrix elements, in VASP, 6 runs (200 atoms): 3,171 to 5,684 s each on 32 vCPUs (AMD EPYC, Intel Xeon).", "PBEsol single point with optical matrix elements, in VASP, 6 runs (200 atoms): 925 to 3,417 s each on 32 vCPUs (AMD EPYC, Intel Xeon).", "LDA single point with optical matrix elements, in VASP, 6 runs (200 atoms): 1,363 to 2,630 s each on 32 vCPUs (AMD EPYC, Intel Xeon)."]}